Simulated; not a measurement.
{"formula": "Cu5(NH3)4(CN)6", "space_group": "P2_1/c", "property": "surface energy and band edges", "of": {"face": "(0 1 0)", "termination": "N (out of NH), with N at 0.11 Å, 2 C at 1.15 Å, H at 1.50 Å, H at 1.83 Å, H at 2.24 Å, NH at 2.44 Å, NH at 2.72 Å, 2 Cu at 2.90 Å, H (out of NH) at 3.23 Å, N at 3.45 Å, C at 3.66 Å, Cu at 3.79 Å, C at 3.92 Å, N at 4.14 Å, NH at 4.38 Å, N at 4.52 Å, 2 Cu at 4.69 Å, NH at 4.87 Å, NH at 5.15 Å, H at 5.35 Å, 2 C at 5.56 Å, H at 5.76 Å, H at 5.91 Å, H at 6.08 Å, H at 6.24 Å, 2 C at 6.44 Å, H at 6.65 Å, NH at 6.85 Å, NH at 7.13 Å, 2 Cu at 7.31 Å, N at 7.48 Å, NH at 7.62 Å and N at 7.86 Å beneath it as cut"}, "method": {"name": "r²SCAN+rVV10 on a slab", "program": "dft"}, "notes": ["The cut isn't flat, but goes round some atoms.", "The slab is bare and stoichiometric. A learned potential (PET-OMat) chose its cut and starting positions, from which r²SCAN+rVV10 relaxed it, with its middle held.", "The remaining notes are on the crystal's structure and ground state.", "Without a U, the gap in r²SCAN+rVV10 of a compound with moments on an open d shell can be several times too narrow.", "r²SCAN+rVV10 can choose the wrong magnetic order, or give one to a crystal that really has none."], "caution": "Some of these results are doubtful; see the notes after them.", "values": {"surface_energy_J_per_m2": null, "ionisation_energy_eV": null, "electron_affinity_eV": null}, "structure": {"cell": {"a": 7.135, "b": 8.821, "c": 12.654, "beta": 120.45}, "sites": [["Cu", "2a", 0, 0, 0], ["Cu", "4e", 0.3266, 0.1035, 0.5403], ["Cu", "4e", 0.3602, 0.0996, 0.8019], ["C", "4e", 0.0974, 0.015, 0.6825], ["C", "4e", 0.3981, 0.1968, 0.0828], ["C", "4e", 0.4598, 0.204, 0.354], ["N", "4e", 0.0631, 0.0394, 0.3948], ["N", "4e", 0.0875, 0.6566, 0.4177], ["N", "4e", 0.1243, 0.6231, 0.6562], ["N", "4e", 0.4513, 0.07, 0.1071], ["N", "4e", 0.4718, 0.582, 0.1122], ["H", "4e", 0.0051, 0.6501, 0.6748], ["H", "4e", 0.0338, 0.1763, 0.17], ["H", "4e", 0.1271, 0.7598, 0.4595], ["H", "4e", 0.2207, 0.6201, 0.415], ["H", "4e", 0.1945, 0.7227, 0.6544], ["H", "4e", 0.2399, 0.5633, 0.7295]], "relaxed_in": "r²SCAN+rVV10", "starting_structure": "a measured one from the Crystallography Open Database", "slab": {"atoms": 198, "thickness_A": 26.5, "surface_cell": {"a": 7.14, "b": 10.93, "gamma": 93.8}}}, "ground_state": {"method": "r²SCAN+rVV10", "program": "dft", "energy_above_hull_meV_per_atom": 170, "magnetic_order": "antiferromagnetic"}, "notes_on_the_results": {"notes": ["More than 3.5 Å below the face, neighbouring atoms move 0.7 Å against each other as the slab relaxes, so it may no longer be a piece of this crystal. So its figures are unreliable, and none is given as a value.", "The cut breaks 5.1 Cu–N (1.90 to 1.95 Å) bonds per nm², besides 2.6 Cu–N (2.86 Å) contacts, for the two new faces together.", "The remaining notes are on the crystal's structure and ground state.", "Its volume ends 9% smaller and its cell's a ends 7% shorter than in the measured structure from which it began. The calculation leaves out thermal and zero-point expansion.", "The spins lie 7.1 Å or more apart and hardly couple, so they would be paramagnetic at all but the lowest temperatures."], "on_the_method": {"known_error": "None applies, since it gives no value."}}, "run_times": {"this_property": ["The learned potential PET-OMat, first guess at the structure, which DFT may not use (66 atoms): 33 s on 4 vCPUs (Intel Xeon).", "The learned potential PET-OMat, screening and relaxations of candidate slabs, 8 runs: from 11 s (at most 96 atoms) to 25 min (at most 200 atoms, 11 faces) on 16 vCPUs, summing to 66 min.", "r²SCAN+rVV10 single point, 11 runs (spin-polarised): from 27 s (66 atoms, 18 k-points) to 17 min (66 atoms, 336 k-points) on 16 vCPUs, summing to 55 min.", "r²SCAN+rVV10 single point, 2 runs (spin-polarised, cell with vacuum): 21 min (198 atoms, 35 k-points) and 52 min (330 atoms, 24 k-points) on 32 vCPUs (Intel Xeon).", "r²SCAN+rVV10 relaxation in a fixed cell, 2 runs (spin-polarised, cell with vacuum): 12 min (132 atoms, 6 k-points, 21 steps) and 22 min (198 atoms, 12 k-points, 10 steps) on 16 vCPUs (Intel Xeon).", "r²SCAN+rVV10 single point with band energies (198 atoms, 12 k-points, bands at 17 k-points, spin-polarised, cell with vacuum): 14 min on 16 vCPUs (Intel Xeon).", "r²SCAN+rVV10 single point with band energies (66 atoms, 12 k-points, bands at 1 k-point, spin-polarised): 66 s on 4 vCPUs (Intel Xeon Platinum 8488C).", "r²SCAN+rVV10 single point, out of memory (330 atoms, 28 k-points, spin-polarised, cell with vacuum): 16 s on 16 vCPUs (Intel Xeon).", "HSE06 single point with band energies (66 atoms, 12 k-points, bands at 6 k-points, spin-polarised): 2.5 min on 32 vCPUs (Intel Xeon).", "Together these used 86 vCPU-hours.", "These runs were for 4 cuts of its faces together."]}}